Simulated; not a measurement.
{"formula": "HfAuZn", "space_group": "P6_3/mmc", "property": "Mössbauer parameters", "of": {"nucleus": "197Au"}, "method": {"name": "r²SCAN", "program": "dft", "known_error": "Those of linear gold(I) were 11 to 38% too small, and those of square-planar gold(III) up to 1.9 mm/s off, most of all where the measured one is near zero."}, "notes": ["Spin–orbit coupling is left out, which can move the gradients at and beside Hf and Au. In our tests it moved some heavy elements' by next to nothing, and Bi's in Bi₂Se₃ by over half.", "The line was fitted to shifts from −1.47 to +2.45 mm/s, so one outside that range may be further off."], "caution": "The crystal's structure or ground state is in some doubt; see the notes after the results.", "structure": {"cell": {"a": 4.682, "c": 5.652}, "sites": [["Hf", "2c", "1/3", "2/3", 0.25], ["Au", "2d", "1/3", "2/3", 0.75], ["Zn", "2a", 0, 0, 0]], "relaxed_in": "r²SCAN", "starting_structure": "a calculated one, made by putting other elements into a structure from the Materials Project or the Crystallography Open Database and relaxing it with the learned potential PET-OMat"}, "values": {"sites": {"Au": {"isomer_shift_mm_per_s": null, "quadrupole_splitting_mm_per_s": -1.16, "Vzz_1e21_V_per_m2": -10.9, "asymmetry": 0.01, "Vzz_axis": "along c (towards a neighbouring Hf)"}}}, "ground_state": {"method": "r²SCAN", "program": "dft", "energy_above_hull_meV_per_atom": 57, "magnetic_order": "none"}, "notes_on_the_results": {"notes": ["The parameters are for atoms at rest. Velocities are for the γ ray of 77.3 keV. The splitting has the sign of eQVzz, for the ground level's tabulated quadrupole moment Q of +547 mb (Stone, IAEA, INDC(NDS)-0833, 2021).", "At Au the isomer shift comes out as +6.72 mm/s.", "By Löwdin's projections in the DFT code, Au's d orbitals hold 9.47 electrons, and dxy + dx²−y² − (dxz + dyz)/2 − dz² is −0.03, with z along the axis of Vzz. These counts move charge from anions to cations, so they compare only between sites with like neighbours, and to about 0.03 electron. A positive imbalance makes Vzz more positive, but uneven p orbitals, which aren't counted, often outweigh it.", "The isomer shift is against a source in Pt, from the density at the nucleus by a straight line that is fitted to the measured shifts of 12 sites. It misses those by nearly a fifth of their range, so the shift isn't given as a value.", "The remaining notes are on the crystal's structure and ground state.", "The crystal's relaxation moved far from the starting structure.", "The crystal's relaxation began in space group Cmcm with 6 atoms in the primitive cell, and ended within 0.03 Å of the higher symmetry of space group P6_3/mmc.", "The crystal lies 57 meV per atom above another structure of this formula, one from OQMD in space group P-62m."]}, "run_times": {"this_property": ["r²SCAN single point with electric field gradients (6 atoms, 3,600 k-points): 59 s on 4 vCPUs (Intel Xeon).", "r²SCAN single point with electric field gradients on a coarser k-mesh as a check (6 atoms, 1,792 k-points): 26 s on 4 vCPUs (Intel Xeon).", "r²SCAN single point (6 atoms, 864 k-points): 58 s on 4 vCPUs (Intel Xeon).", "Together these used 9.5 vCPU-minutes."]}}